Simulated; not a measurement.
{"formula": "Ag2BeSnS4", "space_group": "I-4", "property": "Raman spectrum", "method": {"name": "harmonic modes at Γ, from force constants, Born charges and Raman tensors by perturbation theory in r²SCAN, with Placzek's formula for a powder's areas at 532 nm and 300 K, off resonance", "program": "The DFT code, with our own scripts for the modes, their symmetries and their areas", "known_error": "In our tests on 40 insulators, half of 110 measured Raman lines were met within 1.4%, and nine in ten within 7%; the line of largest area was the one that is measured strongest in 8 of 10 crystals (whose spectra we took from memory), and no efficiency was set against a measured one."}, "notes": ["Strongest means of largest area. Widths aren't calculated, and a narrow line may stand taller.", "Only a few kinds of bond are examined in naming a mode's motion, so it may also stretch others.", "The values leave out spin–orbit coupling.", "The remaining notes are on the crystal's structure and ground state.", "r²SCAN puts Cu's and Ag's filled d levels too high, so such a compound's gap is typically 0.6 to 1.1 eV too narrow, and can close."], "caution": "Some of these results are doubtful; see the notes after them.", "values": {"lines_allowed_by_symmetry": 15, "strongest_line_cm-1": 341, "strongest_line_percent_of_area": 43, "strongest_line_efficiency_1e-9_per_cm_per_sr": 7400, "total_efficiency_1e-9_per_cm_per_sr": 17000, "lines": [{"frequency_cm-1": 36, "symmetry": "E", "area_percent_of_strongest": null, "kinetic_energy_and_motion": "Ag 82%"}, {"frequency_cm-1": 56, "symmetry": "B", "area_percent_of_strongest": "<1", "kinetic_energy_and_motion": "Ag 95%"}, {"frequency_cm-1": 66, "symmetry": "B", "area_percent_of_strongest": 6, "kinetic_energy_and_motion": "Ag 48%, Sn 38%"}, {"frequency_cm-1": 97, "symmetry": "E", "area_percent_of_strongest": 8, "kinetic_energy_and_motion": "Ag 48%, Sn 38%"}, {"frequency_cm-1": 186, "symmetry": "E", "area_percent_of_strongest": 34, "kinetic_energy_and_motion": "S 65%; stretches Ag–S"}, {"frequency_cm-1": 196, "symmetry": "B", "area_percent_of_strongest": 10, "kinetic_energy_and_motion": "S 73%, Sn 18%; stretches Ag–S"}, {"frequency_cm-1": 224, "symmetry": "E", "area_percent_of_strongest": 4, "kinetic_energy_and_motion": "S 85%; stretches Ag–S"}, {"frequency_cm-1": 241, "symmetry": "A", "area_percent_of_strongest": 2, "kinetic_energy_and_motion": "S 100%; bends BeS₄ groups"}, {"frequency_cm-1": 258, "symmetry": "B", "area_percent_of_strongest": 3, "kinetic_energy_and_motion": "S 87%; bends BeS₄ groups"}, {"frequency_cm-1": 282, "symmetry": "A", "area_percent_of_strongest": 43, "kinetic_energy_and_motion": "S 100%; stretches Ag–S"}, {"frequency_cm-1": 341, "symmetry": "A", "area_percent_of_strongest": 100, "kinetic_energy_and_motion": "S 100%; stretches Be–S symmetrically"}, {"frequency_cm-1": 344, "symmetry": "E", "area_percent_of_strongest": 12, "kinetic_energy_and_motion": "S 83%, Sn 17%; stretches Sn–S"}, {"frequency_cm-1": 347, "symmetry": "B", "area_percent_of_strongest": 6, "kinetic_energy_and_motion": "S 82%, Sn 17%; bends BeS₄ groups"}, {"frequency_cm-1": 471, "symmetry": "B", "area_percent_of_strongest": "<1", "kinetic_energy_and_motion": "Be 85%; stretches Be–S antisymmetrically"}, {"frequency_cm-1": 505, "symmetry": "E", "area_percent_of_strongest": "<1", "kinetic_energy_and_motion": "Be 86%; stretches Be–S antisymmetrically"}], "optical_modes_by_where_symmetry_allows_them": {"Raman": "3A", "Raman and infrared": "6B + 6E"}, "mean_electronic_permittivity": 6.66}, "structure": {"cell": {"a": 5.734, "c": 10.32}, "sites": [["Ag", "2a", 0, 0, 0], ["Ag", "2c", 0, 0.5, 0.25], ["Be", "2b", 0, 0, 0.5], ["Sn", "2d", 0, 0.5, 0.75], ["S", "8g", 0.2079, 0.2273, 0.6133]], "relaxed_in": "r²SCAN", "starting_structure": "a calculated one from the Alexandria database"}, "ground_state": {"method": "r²SCAN", "program": "dft", "energy_above_hull_meV_per_atom": 2, "magnetic_order": "none"}, "notes_on_the_results": {"notes": ["Its lines under 50 cm⁻¹ aren't counted among the strongest, in the shares or in the efficiencies. They lie close to the laser's own line, and their areas go nearly as the inverse square of an unsure frequency. As calculated, and in percent of the strongest line above 50 cm⁻¹, the area is under 1 at 36 cm⁻¹.", "In the vibration at 341 cm⁻¹, with the largest move of an atom taken as 0.1 Å, the first-order changes of length include +0.08 Å for Be–S (2.12 Å long) and −0.09 Å for Sn–S (2.42 Å long).", "With a least direct gap of only 1.41 eV in r²SCAN, the Raman strengths are rough, and in our test a gap of 1.2 eV gave ZnO the wrong strongest line. They grow fast as a gap narrows, so any error in the gap shows in them, and a laser of 2.33 eV that is near the real gap, or above it, gives other strengths, by resonance.", "Polar modes are given at their transverse frequencies, with only the Raman area that is scattered within about 15 cm⁻¹ of those. Their longitudinal and oblique waves scatter at other frequencies, up to 532 cm⁻¹, and are left out of the lines, the total and the shares.", "A separate calculation of its harmonic spectrum, by frozen waves, found no imaginary mode at its own wavevectors."]}, "run_times": {"this_property": ["r²SCAN DFPT Γ-point phonons, permittivity and Born charges with their ground state (8 atoms, 128 k-points, further k-points of its own for the field's response): 47 s on 16 vCPUs (AMD EPYC).", "r²SCAN DFPT Raman tensors and χ⁽²⁾ with their ground state (8 atoms, 4×4×4 k-mesh, 7×7×7 k-mesh for the density and further k-points of its own for the field's response): 4.3 min on 16 vCPUs (AMD EPYC).", "Together these used 82 vCPU-minutes."]}}